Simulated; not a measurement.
{"material": "amorphous Zn₇₁In₂₉ oxide", "nominal_atomic_percent": {"In": 13.52, "O": 53.38, "Zn": 33.1}, "how_its_cells_were_made": "The learned potential PET-MAD-S 1.6 cooled 6 melts of about 103 atoms (starting temperature 2900 to 3400 K) at 63 to 76 K/ps, with its pressure corrected to DFT's, to 45% of their starting temperature, and then to 300 K in a few ps. VASP, in r²SCAN+rVV10 without spin, then relaxed each glass's atoms and volume at 0 K. Springs kept the hot anions from pairing. So fast a quench leaves more disorder than a real glass has, and the composition may really crystallise or unmix.", "cell": "Number 4 of 6. One cell's values scatter about the glass's.", "atoms_in_the_cell": {"In": 14, "O": 55, "Zn": 34}, "structure": {"method": "A learned potential's quench, last relaxed in r²SCAN+rVV10 by our DFT code.", "cubic_cell_side_angstrom": 10.96, "positions_angstrom": {"In": [[7.52, 3.47, 7.8], [1.32, 1.03, 9.18], [1.17, 10.38, 0.89], [4.96, 5.4, 7.14], [3.24, 8.93, 6.09], [5.9, 4.16, 10.2], [10.62, 5.05, 3.21], [3.61, 2.56, 7.63], [8.58, 8.04, 5.12], [10.82, 4.02, 8.9], [3.46, 4.44, 3.81], [9.46, 2.69, 5.4], [2.51, 7.22, 2.56], [8.33, 6.68, 8.75]], "O": [[1.22, 4.43, 10.41], [10.35, 2.01, 9.87], [7.14, 9.44, 5.95], [0.39, 3.36, 4.75], [8.07, 0.16, 9.81], [7.08, 6.94, 4.0], [6.89, 6.89, 0.74], [1.59, 8.16, 7.07], [1.74, 1.46, 0.39], [2.02, 8.29, 4.27], [3.92, 7.8, 1.03], [9.62, 6.3, 1.81], [6.63, 0.88, 4.35], [0.56, 0.2, 2.83], [4.34, 6.35, 3.32], [0.62, 5.42, 7.4], [7.15, 8.37, 9.08], [9.09, 4.98, 9.72], [10.54, 3.21, 2.09], [4.49, 9.42, 4.45], [8.29, 6.66, 6.69], [4.48, 4.61, 0.69], [2.83, 2.41, 3.22], [10.88, 0.03, 7.92], [9.47, 3.87, 7.16], [4.51, 1.58, 6.01], [7.32, 3.91, 0.96], [10.22, 9.07, 6.01], [10.3, 6.44, 4.74], [5.15, 10.09, 10.49], [9.12, 8.87, 3.16], [10.04, 9.97, 0.57], [8.46, 1.08, 1.98], [2.05, 10.87, 5.49], [3.4, 1.18, 9.08], [5.38, 1.47, 1.21], [6.41, 2.42, 9.23], [4.6, 9.88, 7.38], [4.88, 7.3, 6.42], [3.08, 6.72, 9.47], [8.19, 1.62, 6.9], [1.96, 9.85, 9.87], [3.34, 4.33, 5.95], [9.97, 7.98, 9.21], [1.75, 5.32, 2.95], [4.16, 4.23, 8.72], [6.49, 9.49, 1.84], [8.59, 3.95, 3.95], [9.71, 0.71, 4.82], [1.42, 2.71, 7.77], [1.18, 8.22, 1.27], [5.5, 3.85, 3.62], [6.61, 5.32, 8.62], [6.4, 4.11, 6.12], [3.06, 10.53, 2.01]], "Zn": [[9.6, 10.74, 2.99], [10.95, 8.99, 7.94], [7.02, 5.05, 4.39], [6.29, 8.56, 10.79], [3.05, 1.38, 4.81], [3.02, 4.94, 10.27], [8.55, 2.99, 2.21], [7.58, 7.91, 2.32], [9.88, 5.65, 6.43], [1.42, 4.02, 6.26], [8.04, 0.11, 5.62], [6.66, 0.36, 2.45], [5.44, 10.69, 5.56], [10.23, 8.12, 1.6], [3.43, 1.43, 1.44], [8.92, 9.4, 9.89], [3.82, 10.27, 9.11], [5.68, 3.25, 1.85], [9.21, 0.95, 8.42], [6.13, 8.64, 7.47], [2.09, 10.12, 3.64], [1.82, 6.61, 8.16], [4.61, 9.61, 1.52], [2.49, 8.09, 10.61], [5.33, 7.67, 4.45], [9.26, 0.88, 0.24], [0.15, 10.84, 5.91], [0.56, 7.76, 5.35], [0.8, 2.09, 3.23], [8.48, 5.47, 0.56], [0.65, 3.03, 0.55], [5.92, 2.54, 5.01], [5.16, 6.33, 1.48], [6.17, 0.78, 10.26]]}}, "density": {"method": "The volume that VASP's r²SCAN+rVV10 gave after the learned potential's quench.", "known_error": "It was 4% from the measured density (root mean square) in 45 oxide glasses and dense films.", "g_per_cm3": 5.94}, "thermal_conductivity": {"method": "Calculated by the harmonic theory of Allen and Feldman, in r²SCAN+rVV10 without spin, by our plane-wave PAW DFT code. That relaxed the cell's atoms again at its volume, to 0.003 eV/Å, and found its force constants by perturbation theory, at 500 eV and Γ. They were interpolated to 4×4×4 wavevectors, with the long-ranged forces of the Born charges. A mode's diffusivity sums its couplings to the others by the heat flux, and we gave that sum's delta function a Gaussian's standard deviation of 0.9 meV, which is four spacings of the lower half of the modes. The modes have Bose–Einstein statistics, and the structure is frozen at every temperature. Anharmonicity, the long free paths of sound waves, any electrons' heat and a film's interfaces are left out.", "known_error": "It usually reads low, and it failed its check on films. For about 55 bulk oxide glasses at room temperature, it gave a median 0.8 of the measured value, and 0.65 to 1.1 for eight in ten. About a quarter of those were measured as diffusivities, which we multiplied by our own heat capacities. For 19 oxide and nitride films the median was 0.8 too, but that range was 0.5 to 1.6, and it predicted the changes between one laboratory's films no better than assuming none. In–Zn and In–Ga–Zn oxides read 0.45 to 0.75, and no oxide of Hf or Zr could be checked. Other temperatures are nearly unchecked, and the cold values can be much lower still, as Si₃N₄'s was at 100 K.", "at_300_k_w_per_m_k": 0.738, "along_x_y_and_z_at_300_k_w_per_m_k": [0.738, 0.759, 0.718], "by_temperature_w_per_m_k": {"100 K": 0.447, "150 K": 0.566, "200 K": 0.647, "250 K": 0.701, "300 K": 0.738, "400 K": 0.782, "500 K": 0.806, "600 K": 0.82}}, "dielectric_response": {"method": "Perturbation theory in r²SCAN+rVV10 by our DFT code, on a shifted 2×2×2 mesh, with the ions' part from the harmonic modes at Γ. One soft mode can dominate that part in a cell.", "known_error": "These weren't themselves checked against measurements. In 356 oxide cells both constants were a median 2% above those of a method in VASP, whose static constant erred by about 25% against measured oxides. That one was 1.6 to 1.8 times too high for five of nine films with much La or Zr, and only 0.4 to 0.6 of the four highest measured constants, those of Nb₂O₅, SrTa₂O₆, LaLuO₃ and a bismuth borate.", "electronic_dielectric_constant": 4.43, "static_dielectric_constant": 11.8, "mean_born_charges_e": {"In": 3.14, "O": -2.09, "Zn": 2.08}}, "run_times": ["r²SCAN+rVV10 relaxation, perturbation theory with a field and Allen–Feldman sums in our DFT code (103 atoms): 806 s on 16 vCPUs (AMD EPYC)."]}